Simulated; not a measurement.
{"material": "amorphous Ta₅₀Ti₃₀La₂₀ oxide", "nominal_atomic_percent": {"La": 6.35, "O": 68.25, "Ta": 15.87, "Ti": 9.52}, "how_its_cells_were_made": "The learned potential PET-MAD-S 1.6 cooled 6 melts of about 99 atoms (starting temperature 3900 to 4300 K) at 86 to 95 K/ps, with its pressure corrected to DFT's, to 45% of their starting temperature, and then to 300 K in a few ps. VASP, in r²SCAN+rVV10 without spin, then relaxed each glass's atoms and volume at 0 K. Springs kept the hot anions from pairing. So fast a quench leaves more disorder than a real glass has, and the composition may really crystallise or unmix.", "cell": "Number 3 of 6. One cell's values scatter about the glass's.", "atoms_in_the_cell": {"La": 7, "O": 66, "Ta": 15, "Ti": 9}, "structure": {"method": "A learned potential's quench, last relaxed in r²SCAN+rVV10 by our DFT code.", "cubic_cell_side_angstrom": 10.846, "positions_angstrom": {"La": [[5.98, 5.63, 8.47], [4.92, 8.01, 5.06], [8.85, 10.54, 10.63], [7.87, 1.7, 2.8], [5.52, 4.28, 4.71], [5.9, 2.03, 10.31], [0.26, 0.86, 7.75]], "O": [[7.33, 0.7, 6.96], [3.56, 3.79, 3.39], [3.75, 0.41, 0.76], [8.11, 10.46, 3.71], [10.46, 3.28, 0.65], [10.3, 1.18, 2.58], [2.54, 0.59, 4.68], [8.66, 5.05, 0.73], [8.14, 6.37, 7.7], [2.15, 10.48, 9.23], [2.23, 2.13, 7.44], [2.01, 4.01, 1.45], [8.08, 6.8, 2.29], [0.07, 0.85, 10.24], [4.44, 9.8, 3.56], [3.93, 4.6, 6.73], [1.07, 9.46, 3.64], [6.1, 6.27, 6.16], [1.41, 9.39, 6.88], [3.29, 6.04, 4.49], [7.63, 5.33, 4.41], [6.48, 6.58, 0.06], [4.55, 2.18, 5.71], [4.42, 3.17, 0.87], [1.99, 5.11, 9.6], [1.79, 1.53, 2.07], [7.32, 2.52, 4.9], [1.27, 4.57, 6.35], [6.77, 10.74, 9.52], [9.33, 8.92, 1.49], [4.49, 9.26, 8.51], [4.98, 10.26, 6.06], [3.73, 5.82, 1.13], [1.18, 7.14, 5.51], [9.77, 2.8, 6.13], [4.29, 8.64, 0.91], [9.99, 8.07, 3.71], [7.2, 4.03, 9.72], [4.9, 1.26, 8.24], [7.09, 8.79, 7.52], [4.35, 3.74, 9.17], [5.37, 6.58, 3.14], [10.65, 10.81, 5.4], [9.7, 5.58, 5.56], [6.76, 3.86, 2.44], [9.5, 3.69, 3.19], [0.86, 4.77, 3.44], [9.57, 9.98, 8.42], [0.76, 2.46, 4.34], [9.03, 2.38, 8.52], [10.64, 7.38, 8.39], [8.43, 8.1, 9.95], [7.32, 8.03, 4.7], [4.87, 1.36, 3.08], [10.14, 4.92, 9.39], [2.1, 7.69, 9.59], [6.49, 8.76, 2.04], [3.33, 7.34, 7.04], [8.24, 2.04, 0.31], [6.52, 0.36, 1.28], [2.29, 2.27, 10.31], [1.66, 7.08, 2.36], [1.13, 9.72, 1.04], [9.42, 8.17, 6.2], [6.56, 3.62, 7.19], [10.6, 6.95, 0.5]], "Ta": [[8.96, 3.5, 10.09], [8.05, 6.61, 5.83], [6.04, 10.3, 7.86], [2.68, 8.8, 8.26], [8.15, 8.76, 3.1], [3.92, 2.72, 7.46], [7.89, 2.42, 6.67], [5.19, 7.03, 1.36], [1.77, 0.42, 0.05], [0.4, 3.1, 2.27], [10.77, 4.13, 5.17], [0.51, 6.33, 9.71], [0.75, 0.56, 3.9], [0.23, 8.66, 5.37], [5.01, 10.23, 1.79]], "Ti": [[8.52, 6.86, 0.52], [4.3, 0.57, 4.78], [2.6, 5.86, 6.14], [8.13, 4.9, 2.66], [8.95, 8.3, 8.19], [2.98, 3.9, 10.54], [3.57, 2.43, 2.24], [0.38, 8.36, 2.07], [2.54, 5.49, 2.7]]}}, "density": {"method": "The volume that VASP's r²SCAN+rVV10 gave after the learned potential's quench.", "known_error": "It was 4% from the measured density (root mean square) in 45 oxide glasses and dense films.", "g_per_cm3": 6.73}, "thermal_conductivity": {"method": "Calculated by the harmonic theory of Allen and Feldman, in r²SCAN+rVV10 without spin, by our plane-wave PAW DFT code. That relaxed the cell's atoms again at its volume, to 0.003 eV/Å, and found its force constants by perturbation theory, at 500 eV and Γ. They were interpolated to 4×4×4 wavevectors, with the long-ranged forces of the Born charges. A mode's diffusivity sums its couplings to the others by the heat flux, and we gave that sum's delta function a Gaussian's standard deviation of 1.1 meV, which is four spacings of the lower half of the modes. The modes have Bose–Einstein statistics, and the structure is frozen at every temperature. Anharmonicity, the long free paths of sound waves, any electrons' heat and a film's interfaces are left out.", "known_error": "It usually reads low, and it failed its check on films. For about 55 bulk oxide glasses at room temperature, it gave a median 0.8 of the measured value, and 0.65 to 1.1 for eight in ten. About a quarter of those were measured as diffusivities, which we multiplied by our own heat capacities. For 19 oxide and nitride films the median was 0.8 too, but that range was 0.5 to 1.6, and it predicted the changes between one laboratory's films no better than assuming none. In–Zn and In–Ga–Zn oxides read 0.45 to 0.75, and no oxide of Hf or Zr could be checked. Other temperatures are nearly unchecked, and the cold values can be much lower still, as Si₃N₄'s was at 100 K.", "at_300_k_w_per_m_k": 0.818, "along_x_y_and_z_at_300_k_w_per_m_k": [0.778, 0.877, 0.798], "by_temperature_w_per_m_k": {"100 K": 0.409, "150 K": 0.567, "200 K": 0.68, "250 K": 0.76, "300 K": 0.818, "400 K": 0.891, "500 K": 0.932, "600 K": 0.957}}, "dielectric_response": {"method": "Perturbation theory in r²SCAN+rVV10 by our DFT code, on a shifted 2×2×2 mesh, with the ions' part from the harmonic modes at Γ. One soft mode can dominate that part in a cell.", "known_error": "These weren't themselves checked against measurements. In 356 oxide cells both constants were a median 2% above those of a method in VASP, whose static constant erred by about 25% against measured oxides. That one was 1.6 to 1.8 times too high for five of nine films with much La or Zr, and only 0.4 to 0.6 of the four highest measured constants, those of Nb₂O₅, SrTa₂O₆, LaLuO₃ and a bismuth borate.", "electronic_dielectric_constant": 4.68, "static_dielectric_constant": 24.3, "mean_born_charges_e": {"La": 4.49, "O": -2.56, "Ta": 6.12, "Ti": 5.12}}, "run_times": ["r²SCAN+rVV10 relaxation, perturbation theory with a field and Allen–Feldman sums in our DFT code (97 atoms): 690 s on 16 vCPUs (AMD EPYC)."]}